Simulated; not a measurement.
{"material": "amorphous SiO₂/largely crystalline HfO₂ with an oxide layer of 50% Mo and 50% Pm", "family": "dipole layers between amorphous silica and largely crystalline hafnia", "design": {"dopant": "Mo", "codopant": "Pm", "share": 50}, "added_cations_1e14_per_cm2": {"Mo": 3.63, "Pm": 3.63}, "method": "Learned potentials made this structure. NEP89 quenched the two films, and PET-MAD relaxed them, and then, with every mass set to 25 u, melted the middle of the stack at 5000 K, held it at 3200 K for 4.5 ps, cooled it to 1400 K in 9 ps and then to 100 K, and relaxed it. r²SCAN in our DFT code at 500 eV (PAW, Γ point, dipole correction) then relaxed it for up to 12 steps, towards 0.12 eV/Å. Atoms tagged 0 stayed where the potentials put them, and those tagged 2 moved as one body. The undoped stacks' and crystalline oxides' values were calculated beforehand in our DFT code, with the same PAW files. A threshold shift is the vacuum step of a blank, which is the same stack with a layer of HfO₂, less this stack's. The learned potential is poor for open 4f shells, so it melted La in place of Pm, and only the DFT relaxation tells the two apart. There Pm is trivalent, with its 4f electrons held in the core, so their levels are left out of the gap.", "check_against_measurements": "This method missed its check: for six elements, differences between mean shifts were 0.32 V off, where 0.25 was allowed and predicting no change gives 0.44. That supports a large change's direction, and not its size. The other quantities are unchecked. No measured shift was compared for Mo. No measured shift was compared for Pm.", "limits": "There is no silicon channel, gate metal or fixed charge, and the layer was put at the interface by hand. The potentials have no explicit long-range electrostatics. PET-MAD's energies favour large dipoles more than r²SCAN's do, so it probably exaggerates differences between layers. The slab's free faces can set its gap. The melt's height is fixed by an assumed volume for each oxide, which the added thickness mostly repeats.", "note": "This is one small glass. Its step scatters from glass to glass by 0.6 to 1.2 V, depending on the layer, so only the mean of many is a prediction. A state's shares are as our DFT code divides it among the atoms, and another division would give other shares.", "caution": "Some of these results are doubtful; see the notes after them.", "zero_of_the_shifts": "The blank only adds HfO₂ to HfO₂, which should shift nothing, yet its vacuum step lies 0.26 ± 0.05 V from that of the stack with no layer, for an unknown cause. So the zero of these shifts is unsure by about that much, and those from the blank were mostly more negative than the measured ones.", "threshold_shift_of_all_cells_V": {"mean": -0.366, "standard_error": 0.074, "cells": 124, "mean_from_the_stack_with_no_layer": -0.095}, "r2SCAN": {"vacuum_step_hafnia_less_silica_eV": -2.748, "slab_gap_eV": 2.006, "highest_filled_state_shares": {"O": 0.96, "Si": 0.03, "Hf": 0.0, "Pm": 0.01, "Mo": 0.0}, "lowest_empty_state_shares": {"O": 0.36, "Si": 0.0, "Hf": 0.03, "Pm": 0.01, "Mo": 0.59}, "threshold_shift_V": 1.658, "largest_force_left_eV_per_angstrom": 0.167, "dopants": {"Mo": {"effective_coordination_number": 4.24, "oxygen_bond_angstrom": 1.809, "share_of_its_oxygens_on_Si": 0.16, "share_of_its_oxygens_on_Hf": 0.42}, "Pm": {"effective_coordination_number": 5.47, "oxygen_bond_angstrom": 2.358, "share_of_its_oxygens_on_Si": 0.43, "share_of_its_oxygens_on_Hf": 0.3}}, "Si_O_Si_bridges": 43, "oxygens_on_one_Si": 10, "O_O_bonds": 0}, "structure_from_the_learned_potentials": {"cell_angstrom": [10.5, 10.5, 30.0], "elements": "O O O Si O O Si Si O O O O O O Si O O Si Si O O O Si O O Si Si Si Si O O O Si Si O O O O O O O O O Si O Si O O O O O O Si Si Si O Si O Si O Si O O Si O Si Si O O O O O O O Hf Hf O O O Hf O O O Hf O Hf Hf O O O O Hf O Hf O O Hf O Hf O Hf O O Hf O Hf O O O O O O Hf O O O O Hf Hf Hf O O O O O Hf O Hf O O O Hf Hf Hf O O Hf O Hf O O O O O O O Pm Mo Pm O Mo O Pm Mo O O Pm O O O O O O O O O O O Mo O", "tags": "01010100010011000111100111110000001010000111001100110011100000001111001121211112211112222111111121111222212212222111221122211112121121122122112111111111111111111111111111", "positions_angstrom": [[1.491, 1.993, 8.702], [10.187, 5.353, 14.97], [9.067, 2.102, 5.196], [4.649, 9.642, 12.694], [9.126, 8.83, 7.354], [5.636, 2.99, 13.41], [10.117, 4.784, 8.078], [3.852, 3.66, 6.365], [1.049, 8.034, 7.421], [5.144, 8.559, 9.805], [8.272, 7.332, 5.354], [5.706, 0.946, 7.923], [7.287, 2.071, 9.751], [0.337, 10.134, 8.916], [5.2, 6.271, 6.98], [8.322, 10.027, 5.159], [3.523, 3.583, 7.925], [0.624, 1.031, 9.66], [4.441, 1.897, 13.81], [0.374, 4.552, 12.377], [7.553, 7.72, 10.527], [2.605, 4.09, 5.453], [10.39, 8.672, 8.356], [1.45, 0.884, 11.08], [8.504, 3.732, 11.38], [8.438, 2.153, 10.906], [6.492, 8.932, 10.517], [9.697, 4.789, 11.244], [1.323, 4.971, 5.828], [8.034, 4.657, 5.55], [4.728, 7.453, 5.974], [4.507, 6.543, 8.427], [7.152, 0.854, 8.674], [3.943, 8.838, 6.27], [2.736, 7.511, 10.115], [4.949, 4.838, 6.275], [2.32, 4.18, 10.195], [9.481, 3.463, 7.374], [6.614, 1.457, 5.477], [8.233, 0.871, 7.455], [0.058, 4.29, 5.088], [7.259, 10.06, 9.636], [4.01, 2.252, 15.32], [3.88, 7.888, 9.086], [1.112, 4.947, 7.456], [1.286, 8.006, 5.808], [9.78, 1.795, 10.068], [3.662, 1.975, 10.069], [4.82, 10.1, 5.843], [6.773, 6.34, 7.241], [8.388, 1.27, 12.232], [10.064, 7.818, 9.681], [9.26, 3.594, 5.757], [5.319, 1.043, 6.333], [2.724, 3.004, 9.194], [3.757, 8.487, 13.374], [3.036, 1.195, 11.333], [9.29, 6.03, 7.439], [9.034, 8.709, 5.729], [0.013, 8.662, 5.08], [8.076, 6.075, 6.357], [2.578, 8.879, 5.42], [1.52, 6.485, 5.331], [8.101, 0.973, 5.832], [6.097, 9.228, 12.069], [0.602, 4.236, 14.027], [9.101, 7.794, 10.969], [9.292, 6.308, 11.665], [3.565, 8.89, 7.849], [4.25, 2.17, 5.937], [3.805, 10.303, 11.484], [9.356, 8.788, 12.208], [6.868, 5.356, 24.214], [8.275, 7.889, 19.844], [4.156, 5.593, 24.314], [3.977, 5.385, 20.661], [5.11, 3.206, 17.878], [0.049, 7.15, 21.05], [0.088, 2.751, 14.293], [4.272, 1.69, 24.353], [8.18, 0.241, 24.356], [7.5, 5.459, 13.634], [8.164, 3.863, 20.826], [3.924, 8.749, 17.269], [7.158, 1.325, 15.296], [6.937, 7.283, 23.527], [1.374, 3.549, 22.744], [5.234, 7.306, 24.746], [10.454, 3.473, 24.333], [2.796, 5.12, 18.967], [3.412, 9.783, 22.078], [9.049, 1.963, 20.16], [5.194, 7.225, 17.444], [3.192, 9.982, 19.957], [8.214, 1.246, 21.93], [0.214, 8.388, 18.839], [9.53, 9.063, 24.149], [2.528, 3.853, 21.154], [4.013, 1.624, 17.216], [9.051, 4.167, 17.093], [9.896, 9.026, 20.749], [7.996, 8.041, 24.92], [8.283, 6.166, 22.382], [9.146, 5.093, 23.907], [5.663, 1.94, 22.92], [6.303, 7.737, 19.013], [2.686, 2.099, 23.271], [4.866, 5.38, 22.499], [1.175, 10.075, 20.834], [2.302, 5.005, 23.75], [2.95, 10.482, 24.513], [8.455, 8.996, 22.438], [6.358, 3.861, 22.765], [8.961, 7.135, 16.802], [2.455, 6.624, 21.244], [1.698, 10.223, 13.775], [10.229, 6.753, 24.393], [4.145, 8.92, 23.983], [2.104, 3.05, 19.341], [9.205, 9.178, 17.794], [4.603, 3.64, 24.828], [5.464, 0.0, 24.473], [7.991, 3.28, 23.812], [1.268, 7.346, 13.108], [7.233, 9.217, 17.655], [8.81, 5.852, 20.423], [3.278, 1.489, 19.734], [9.357, 1.785, 23.69], [5.002, 5.572, 12.226], [0.178, 0.335, 24.3], [5.511, 3.848, 20.744], [6.609, 3.763, 19.088], [6.8, 0.1, 22.847], [1.406, 6.783, 19.388], [9.015, 10.374, 16.234], [2.849, 7.333, 24.209], [1.659, 0.203, 22.78], [5.235, 6.8, 20.325], [1.266, 6.81, 23.002], [5.77, 8.754, 22.58], [0.269, 1.825, 22.174], [10.498, 5.031, 22.324], [0.808, 8.779, 23.116], [9.216, 10.464, 19.44], [0.271, 8.567, 15.163], [5.205, 10.351, 16.536], [3.252, 4.928, 16.401], [5.878, 4.824, 13.529], [2.63, 5.85, 11.601], [4.972, 0.371, 13.74], [9.932, 5.612, 16.936], [10.187, 5.612, 18.95], [9.843, 0.703, 13.798], [7.014, 10.248, 15.933], [2.79, 8.141, 18.887], [7.661, 2.146, 18.833], [9.056, 7.347, 14.02], [5.007, 9.364, 19.281], [2.85, 7.98, 15.778], [2.447, 2.884, 17.366], [7.219, 9.051, 14.681], [5.133, 5.327, 15.014], [0.223, 2.725, 19.507], [2.122, 4.665, 14.341], [3.263, 2.079, 12.701], [2.94, 10.474, 17.776], [1.224, 5.987, 17.109], [7.304, 5.663, 19.017], [1.876, 8.545, 14.265], [10.149, 4.818, 9.688]]}, "structure_after_r2SCAN": {"cell_angstrom": [10.5, 10.5, 30.0], "elements": "O O O Si O O Si Si O O O O O O Si O O Si Si O O O Si O O Si Si Si Si O O O Si Si O O O O O O O O O Si O Si O O O O O O Si Si Si O Si O Si O Si O O Si O Si Si O O O O O O O Hf Hf O O O Hf O O O Hf O Hf Hf O O O O Hf O Hf O O Hf O Hf O Hf O O Hf O Hf O O O O O O Hf O O O O Hf Hf Hf O O O O O Hf O Hf O O O Hf Hf Hf O O Hf O Hf O O O O O O O Pm Mo Pm O Mo O Pm Mo O O Pm O O O O O O O O O O O Mo O", "tags": "01010100010011000111100111110000001010000111001100110011100000001111001121211112211112222111111121111222212212222111221122211112121121122122112111111111111111111111111111", "positions_angstrom": [[1.491, 1.993, 8.702], [10.366, 4.924, 14.719], [9.067, 2.102, 5.196], [4.614, 9.429, 12.53], [9.126, 8.83, 7.354], [5.824, 2.713, 13.188], [10.117, 4.784, 8.078], [3.852, 3.66, 6.365], [1.049, 8.034, 7.421], [5.317, 8.576, 9.591], [8.272, 7.332, 5.354], [5.706, 0.946, 7.923], [7.275, 2.088, 9.729], [0.316, 10.143, 8.898], [5.2, 6.271, 6.98], [8.322, 10.027, 5.159], [3.523, 3.583, 7.925], [0.618, 1.029, 9.64], [4.624, 1.654, 13.655], [0.502, 4.378, 12.204], [7.688, 7.696, 10.508], [2.605, 4.09, 5.453], [10.39, 8.672, 8.356], [1.45, 0.823, 11.056], [8.513, 3.684, 11.394], [8.436, 2.114, 10.871], [6.601, 8.878, 10.432], [9.749, 4.687, 11.205], [1.323, 4.971, 5.828], [8.034, 4.657, 5.55], [4.728, 7.453, 5.974], [4.507, 6.543, 8.427], [7.152, 0.854, 8.674], [3.943, 8.838, 6.27], [2.922, 7.515, 10.228], [4.949, 4.838, 6.275], [2.4, 4.153, 10.204], [9.481, 3.463, 7.374], [6.614, 1.457, 5.477], [8.233, 0.871, 7.455], [0.058, 4.29, 5.088], [7.36, 10.076, 9.648], [4.325, 1.998, 15.197], [3.951, 7.906, 9.082], [1.112, 4.947, 7.456], [1.286, 8.006, 5.808], [9.796, 1.827, 10.041], [3.67, 1.898, 10.019], [4.82, 10.1, 5.843], [6.773, 6.34, 7.241], [8.365, 1.146, 12.118], [10.159, 7.821, 9.716], [9.26, 3.594, 5.757], [5.319, 1.043, 6.333], [2.745, 2.977, 9.186], [3.714, 8.249, 13.18], [3.055, 1.078, 11.257], [9.29, 6.03, 7.439], [9.034, 8.709, 5.729], [0.013, 8.662, 5.08], [8.076, 6.075, 6.357], [2.578, 8.879, 5.42], [1.52, 6.485, 5.331], [8.101, 0.973, 5.832], [6.075, 9.034, 11.964], [0.786, 3.864, 13.765], [9.213, 7.734, 11.014], [9.384, 6.211, 11.667], [3.565, 8.89, 7.849], [4.25, 2.17, 5.937], [3.778, 10.15, 11.353], [9.485, 8.637, 12.328], [7.144, 4.644, 23.866], [8.579, 7.138, 19.644], [4.432, 4.881, 23.966], [4.304, 4.663, 20.291], [5.348, 2.641, 17.688], [0.405, 6.466, 20.726], [0.277, 2.377, 13.962], [4.548, 0.978, 24.005], [8.456, -0.471, 24.008], [7.584, 5.299, 13.556], [8.488, 3.136, 20.466], [4.328, 8.152, 16.978], [7.479, 0.702, 14.832], [7.213, 6.571, 23.179], [1.65, 2.837, 22.396], [5.51, 6.594, 24.398], [10.73, 2.761, 23.985], [3.075, 4.432, 18.615], [3.734, 9.128, 21.742], [9.317, 1.198, 19.774], [5.673, 6.722, 17.038], [3.507, 9.325, 19.622], [8.486, 0.518, 21.563], [0.515, 7.665, 18.509], [9.806, 8.352, 23.801], [2.826, 3.149, 20.826], [4.305, 1.032, 17.021], [9.462, 3.468, 16.726], [10.164, 8.317, 20.352], [8.272, 7.329, 24.572], [8.559, 5.454, 22.034], [9.422, 4.381, 23.559], [5.939, 1.228, 22.572], [6.714, 7.099, 18.663], [2.962, 1.388, 22.923], [5.142, 4.668, 22.151], [1.521, 9.372, 20.481], [2.578, 4.294, 23.402], [3.226, 9.77, 24.165], [8.731, 8.285, 22.09], [6.634, 3.15, 22.417], [9.16, 6.493, 16.57], [2.806, 5.912, 20.914], [1.618, 9.852, 13.921], [10.505, 6.041, 24.045], [4.421, 8.208, 23.635], [2.345, 2.386, 19.022], [9.752, 8.529, 17.217], [4.879, 2.928, 24.48], [5.74, -0.711, 24.125], [8.267, 2.568, 23.464], [1.27, 7.039, 13.09], [7.755, 8.635, 17.336], [9.17, 5.128, 20.114], [3.628, 0.867, 19.332], [9.633, 1.073, 23.342], [5.041, 5.349, 12.141], [0.454, -0.377, 23.952], [5.851, 3.142, 20.442], [6.956, 3.099, 18.778], [7.076, -0.612, 22.499], [1.765, 6.121, 19.066], [9.322, 9.948, 15.847], [3.125, 6.621, 23.861], [1.935, -0.508, 22.432], [5.576, 6.014, 19.825], [1.542, 6.099, 22.654], [6.046, 8.042, 22.232], [0.543, 1.109, 21.833], [10.763, 4.315, 21.955], [1.084, 8.068, 22.768], [9.623, 9.772, 19.036], [0.491, 7.995, 15.428], [5.579, 9.856, 16.344], [3.411, 4.149, 16.09], [6.009, 4.563, 13.363], [2.759, 5.78, 11.568], [4.972, 0.08, 13.636], [10.203, 4.992, 16.696], [10.576, 4.884, 18.676], [9.809, 0.436, 13.59], [7.36, 9.703, 15.676], [3.145, 7.492, 18.565], [7.926, 1.436, 18.454], [9.303, 6.929, 13.972], [5.376, 8.693, 18.996], [3.12, 7.494, 15.555], [2.656, 2.181, 17.068], [7.43, 8.409, 14.519], [5.223, 4.892, 14.865], [0.485, 2.009, 19.186], [2.314, 4.253, 14.094], [3.371, 1.881, 12.648], [3.263, 9.827, 17.485], [1.504, 5.337, 16.76], [7.725, 4.958, 18.642], [1.978, 8.179, 14.253], [10.165, 4.776, 9.667]]}, "notes_on_the_results": {"known_limit": "Where our DFT code holds a lanthanide's 4f shell in the core, it uses pslibrary's PAW files with an added f projector. That projector was set by agreement with VASP, so a repeat in VASP isn't wholly independent. "}, "run_times": ["melt and quench of 2 cells with the learned potential PET-MAD, 64 runs (170 atoms): 2,472 to 7,018 s each on 4 vCPUs (AMD EPYC, Intel Xeon).", "r²SCAN relaxation in our DFT code, 126 runs (170 atoms): 130 to 1,284 s each on 16 vCPUs (AMD EPYC, Intel Xeon).", "HSE06 single point in our DFT code, 4 runs (170 atoms): 498 to 1,972 s each on 16 vCPUs (AMD EPYC, Intel Xeon)."]}